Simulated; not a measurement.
{"material": "amorphous Ga₁₁Sb₁₁Se₅₆.₉Te₂₁.₁", "family": "chalcogenide glasses", "design": {"Ge": 0, "As": 0, "Sb": 11, "Si": 0, "Ga": 11, "chalcogens": {"Se": 73, "Te": 27}}, "nominal_atomic_percent": {"Ga": 11, "Sb": 11, "Se": 56.94, "Te": 21.06}, "method": "One small cell of this glass, which a learned potential quenched from the melt. r²SCAN-D3 in the DFT code relaxed the atoms without spin, in a cell whose volume the potential had set, and HSE06 was run on the result. A gap lies between a cell's highest filled and lowest empty levels at Γ. The gap without tail states leaves about four orbitals per hundred atoms out of each band. The formation energy is from the elements' crystals, with no correction. The quench is many orders of magnitude faster than any real melt's, and the glass has no hydrogen or pores, so a deposited film may be denser or lighter. This composition may crystallise or unmix when it is really melted. In tests r²SCAN-D3 lowered the potential's resting cells by 20 to 75 meV/atom, so the potential's structures are approximate. No glass with Sb and without Ge was compared with measurements. In such selenides this potential has given Sb four Se at 2.72 Å, where measured Ge–Ga–Sb–Se glasses have three at 2.58 Å, so this network may be its artefact.", "check_against_measurements": "None of these values has been checked against measurements.", "atoms_in_the_cell": {"Ga": 9, "Sb": 9, "Se": 46, "Te": 17}, "shows_crystalline_order": false, "formation_energy_ev_per_atom": -0.17, "relaxation": {"converged": true, "steps": 24, "energy_change_ev": -3.708, "largest_force_left_ev_per_angstrom": 0.051}, "structure_from_the_learned_potential": {"cubic_cell_side_angstrom": 13.563, "positions_angstrom": {"Ga": [[1.563, 4.231, 6.759], [12.04, 10.086, 0.49], [3.975, 12.965, 8.979], [12.672, 9.957, 7.837], [8.638, 10.812, 0.366], [7.897, 3.823, 10.107], [2.351, 9.749, 8.991], [4.753, 2.9, 8.373], [0.122, 6.609, 9.166]], "Sb": [[7.021, 5.884, 6.613], [0.828, 0.976, 9.128], [0.257, 7.194, 12.73], [11.233, 3.067, 9.043], [6.688, 1.306, 5.332], [10.674, 12.846, 2.158], [5.864, 11.741, 3.264], [5.395, 9.075, 5.72], [8.986, 9.979, 7.511]], "Se": [[2.283, 13.395, 7.37], [1.843, 7.183, 4.542], [6.042, 4.18, 2.903], [7.758, 6.983, 11.616], [9.326, 13.151, 4.695], [0.762, 9.852, 1.262], [11.925, 8.222, 9.28], [2.264, 6.358, 2.38], [13.372, 5.202, 11.123], [9.313, 10.464, 11.613], [8.816, 2.637, 8.227], [6.716, 1.923, 2.734], [2.535, 7.295, 9.358], [10.184, 9.972, 2.096], [3.048, 13.522, 11.198], [7.513, 10.543, 5.239], [6.556, 9.585, 0.618], [1.04, 2.466, 5.127], [3.185, 9.335, 12.683], [6.248, 7.842, 8.074], [11.098, 10.372, 6.092], [7.976, 2.565, 12.19], [11.872, 12.369, 13.341], [13.099, 5.415, 7.179], [1.233, 9.607, 6.893], [9.93, 4.947, 3.352], [0.941, 0.246, 0.634], [5.883, 0.808, 8.682], [8.34, 13.095, 0.927], [8.943, 12.495, 8.274], [11.163, 1.017, 10.693], [4.05, 9.978, 3.458], [11.482, 8.277, 12.621], [4.761, 13.178, 5.147], [6.413, 7.086, 4.396], [5.036, 3.269, 6.004], [9.354, 5.765, 10.433], [5.698, 4.666, 9.693], [12.497, 1.547, 7.379], [10.421, 1.679, 4.737], [12.69, 11.868, 9.418], [10.97, 1.917, 2.463], [2.345, 3.29, 8.93], [3.225, 5.733, 5.858], [4.552, 10.654, 8.864], [10.177, 5.164, 1.017]], "Te": [[10.499, 2.517, 12.637], [3.117, 3.623, 13.15], [4.058, 7.223, 11.569], [4.746, 1.629, 12.21], [13.204, 12.684, 3.954], [0.148, 10.045, 3.733], [2.94, 0.337, 2.239], [0.485, 2.441, 12.943], [9.792, 6.57, 6.921], [8.258, 6.919, 0.633], [0.893, 10.805, 10.932], [13.439, 5.792, 1.606], [10.465, 7.234, 4.336], [5.015, 11.156, 12.858], [2.568, 2.911, 3.165], [5.803, 5.165, 0.561], [7.794, 12.179, 10.528]]}}, "structure_relaxed_by_dft": {"cubic_cell_side_angstrom": 13.563, "positions_angstrom": {"Ga": [[1.372, 3.973, 6.618], [12.016, 9.996, 0.332], [3.973, 12.847, 8.947], [12.597, 10.1, 7.61], [8.491, 10.763, 0.119], [7.956, 4.119, 10.19], [2.351, 9.794, 8.702], [4.675, 2.941, 8.488], [0.093, 6.469, 9.096]], "Sb": [[6.827, 5.766, 5.818], [0.693, 0.664, 9.042], [0.263, 7.124, 12.696], [11.545, 3.239, 8.861], [7.106, 1.614, 5.547], [10.686, 12.863, 1.758], [5.872, 12.201, 3.258], [5.146, 9.067, 5.986], [8.685, 10.348, 7.59]], "Se": [[2.18, 13.109, 7.36], [1.672, 7.186, 4.289], [5.638, 4.083, 2.892], [7.845, 7.384, 12.184], [9.014, 13.425, 4.582], [0.641, 9.573, 1.288], [11.843, 8.184, 9.023], [2.369, 6.403, 2.198], [13.383, 5.179, 11.059], [9.093, 10.492, 11.306], [9.076, 3.371, 8.13], [7.022, 2.116, 2.975], [2.487, 7.266, 8.938], [10.067, 10.001, 1.827], [3.046, 13.044, 11.24], [7.42, 10.233, 5.276], [6.474, 9.65, 0.812], [0.638, 2.285, 5.033], [3.147, 9.113, 12.636], [6.162, 7.377, 7.736], [10.816, 10.566, 6.064], [8.006, 2.62, 12.088], [12.133, 12.315, 13.271], [12.864, 5.108, 7.228], [1.138, 9.593, 6.652], [10.148, 5.199, 3.849], [2.14, 13.189, 0.922], [5.765, 0.851, 8.762], [8.363, 13.13, 0.412], [9.091, 12.899, 8.219], [10.933, 0.845, 10.728], [3.801, 10.648, 3.372], [11.483, 8.108, 12.539], [5.311, 13.279, 5.612], [5.627, 7.221, 4.09], [5.103, 3.673, 6.134], [9.229, 6.089, 10.832], [5.615, 4.594, 9.946], [12.43, 1.367, 7.279], [10.674, 1.525, 4.402], [12.62, 11.765, 9.382], [10.7, 1.988, 2.055], [2.256, 3.19, 8.74], [2.859, 5.59, 5.618], [4.643, 10.514, 8.794], [10.531, 5.837, 1.652]], "Te": [[10.479, 2.581, 12.534], [3.428, 3.257, 12.601], [3.791, 7.077, 11.18], [4.815, 0.988, 12.454], [12.966, 12.817, 3.83], [13.375, 10.191, 3.605], [3.18, 13.288, 3.337], [1.338, 2.072, 0.923], [9.906, 7.184, 7.552], [8.101, 6.895, 1.236], [0.896, 10.586, 10.764], [0.246, 5.275, 1.316], [10.487, 7.672, 4.915], [4.937, 10.914, 12.697], [2.539, 2.822, 3.37], [6.054, 5.045, 0.594], [8.681, 12.944, 10.806]]}}, "run_times": ["a learned potential's quench at 0.5 K/ps in LAMMPS, 4 melts to a run, 4 runs (399 to 400 atoms): 5,926 to 6,782 s each on 4 vCPUs (AMD EPYC).", "a learned potential's quench of 6 small cells in LAMMPS (81 atoms): 257 s on 4 vCPUs (AMD EPYC).", "r²SCAN-D3 relaxation, 6 runs (81 to 82 atoms): 234 to 875 s each on 16 vCPUs (AMD EPYC, Intel Xeon).", "r²SCAN-D3 single point, 6 runs (81 to 82 atoms): 20 to 32 s each on 16 vCPUs (AMD EPYC, Intel Xeon).", "HSE06 single point, 6 runs (81 to 82 atoms): 55 to 73 s each on 16 vCPUs (AMD EPYC, Intel Xeon)."]}